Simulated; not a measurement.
{"formula": "Ba5Al5Sn", "space_group": "P-6m2", "property": "electron–phonon coupling and superconductivity", "method": {"name": "Harmonic phonons and their coupling to the electrons by linear response in r²SCAN, without spin–orbit coupling, and then the isotropic Eliashberg equations, with an assumed μ* of 0.13, the conventional value (arXiv:cond-mat/9604124), which we take at the phonons' root mean square energy", "program": "dft", "known_error": "In our tests on 39 superconductors it gave 0.3 to 5.5 times the measured transition temperature, and typically 1.3 times, on 20 its λ was typically 1.5 times the value inferred from experiment, and a few metals that hardly superconduct, or don't, got transitions of up to 12 K."}, "notes": ["The mesh of phonons stands for a supercell 11 Å wide. The electrons' smearing of 0.4 eV, with which the phonons were calculated, can hide a weak charge-density wave. For the sums over the Fermi surface, the phonons and their coupling were interpolated onto a much denser mesh.", "A transition temperature of zero means that none was found down to 0.1 K."], "caution": "Some of these results are doubtful; see the notes after them.", "values": {"electron_phonon_coupling_lambda": 0.31, "lambda_by_the_element_that_moves": {"Ba": 0.16, "Al": 0.11, "Sn": 0.03}, "three_lowest_branches_share_of_lambda_percent": 17, "most_strongly_coupled_share_of_the_zone_that_gives_half_of_lambda_percent": 41, "superconducting_temperature_K": 0.0, "superconducting_temperature_at_other_mu_star_K": {"0.10": 0, "0.16": 0}, "superconducting_temperature_anisotropic_K": 0.0, "sommerfeld_coefficient_with_phonon_enhancement_mJ_per_K2_per_mol_of_formula_units": 8.1, "states_of_both_spins_at_fermi_level_per_eV_per_atom": 0.24, "plasma_energy_eV": 2.3, "root_mean_square_fermi_speed_1e6_m_per_s": 0.52, "coupling_weighted_logarithmic_mean_phonon_energy_meV": 10, "coupling_weighted_root_mean_square_phonon_energy_meV": 16, "lambda_times_mean_square_phonon_energy_meV2": 75, "phonon_energy_below_which_half_of_lambda_lies_meV": 10, "highest_phonon_energy_meV": 39}, "structure": {"cell": {"a": 6.062, "c": 11.252}, "sites": [["Ba", "1a", 0, 0, 0], ["Ba", "2h", "1/3", "2/3", 0.3277], ["Ba", "2i", "2/3", "1/3", 0.2006], ["Al", "2g", 0, 0, 0.3256], ["Al", "3k", 0.8221, 0.1779, 0.5], ["Sn", "1c", "1/3", "2/3", 0]], "relaxed_in": "r²SCAN", "starting_structure": "a calculated one from the Materials Project"}, "ground_state": {"method": "r²SCAN", "program": "dft", "energy_above_hull_meV_per_atom": 0, "magnetic_order": "none"}, "notes_on_the_results": {"notes": ["The density of states is averaged over much less than 0.1 eV, and a mean over that range differs from it.", "With an eighth of the points on the mesh for the Fermi surface, λ comes out within 1%. The density of states on the mesh for the Fermi surface is 4% below the converged one, so λ is probably about as much too low. The figure that is given for the states at the Fermi level is the converged one, and not the mesh's. The phonons' own mesh wasn't refined. At q = (0, 0, 0.5) and q = (0.5, 0, 0.5) in the reciprocal axes of the cell that is given, where a distortion would double the primitive cell, the phonons are merely interpolated, so an instability there could be missed."]}, "run_times": {"this_property": ["r²SCAN single point, 2 runs (11 atoms): 11 s (32 k-points) and 31 s (320 k-points) on 4 vCPUs (Intel Xeon).", "r²SCAN relaxation (11 atoms, 144 k-points, 2 steps): 10 s on 16 vCPUs (Intel Xeon).", "r²SCAN DFPT electron–phonon coupling with its ground state, Boltzmann resistivity and Eliashberg equations (11 atoms, 108 k-points, 4-point q-mesh, 2,048-point fine k- and q-mesh): 2.6 h on 16 vCPUs (Intel Xeon).", "Together these used 42 vCPU-hours."]}}